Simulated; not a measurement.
{"formula": "GaAs", "crystal": "GaAs", "space_group": "F-43m", "property": "how much a point defect lowers the lattice thermal conductivity", "of": {"defect": "Cu between the atoms", "charge": 1, "unpaired_electrons": 0, "masses_amu": {"Cu": 63.5}, "1e20_per_cm3_as_percent_of_the_atoms": 0.23}, "series": ["Defects between the atoms in GaAs, at a charge of +1, as scatterers of heat", "Cu between the atoms in GaAs, at each charge, as a scatterer of heat", "Cu between the atoms in different crystals, at a charge of +1, as a scatterer of heat"], "method": {"programs": "VASP 6.6.1 for the forces, phono3py 4.13 for three-phonon scattering and the Boltzmann equation, FourPhonon 1.3 for four-phonon scattering, and our own scripts for the sum over the three lowest branches, isotope scattering (by Tamura's formula), relaxations, force constants and T-matrix", "steps": ["The defect's spin and starting structure were taken from a separate search of ours in VASP, among several structures. By that search's energies in r²SCAN, set against HSE06's band edges, this is its stable charge for Fermi levels from 0 to 1.35 eV above the valence-band top, in a gap of 1.36 eV.", "It was relaxed in r²SCAN in supercells of 64 and 216 sites, and from r²SCAN's structure in HSE06 and in PBEsol in 64, each at that method's own lattice constants, in a uniform background charge. Since one k-point can distort a defect in the small supercell, r²SCAN relaxed it there with 4 symmetric ones, and the force that one alone then leaves was taken out of the other two methods' first relaxations. Its distances and stretching constants are given for the large supercell in r²SCAN, and for the small one in the other two.", "In each of those, force constants were calculated for the guest and its first neighbours, and for any far-moved or spin-bearing atoms and their neighbours, by moves of ±0.02 Å, with symmetry used for equivalent atoms. In r²SCAN's small supercell that was done for the nearest 15 atoms, out to about the second neighbours, and every method takes the outer ones' part from there. HSE06 and PBEsol take the change from the small supercell to the large one from r²SCAN. Further out, to about 11 Å, the change in the force constants comes from the defect's strain and the pure crystal's third-order constants.", "Each phonon's rate of scattering is the T-matrix's, which holds to all orders for one defect in an endless crystal (after Mingo and others, 2010). It's averaged over the defect's orientations, multiplied by the concentration, and added to the phonon's other rates. A rate that is given for a frequency is a weighted mean over the phonons within about 12% of it, each scaled to it as the fourth power (or within about 20% and as the square, for the pure crystal's). So near a sharp resonance it can be far from the rate at that very frequency. Mass and bonds interfere, so their separate parts don't add up to the whole. A resonance here is a frequency at which one scattering channel's phase shift rises through an odd multiple of π/2, where that channel scatters as strongly as it can. It may be sharp or very broad, and is counted only if the shift goes on by at least 0.1π before it falls back. The shifts are found with the crystal's spectrum smoothed over about 0.2% of its highest frequency, so a resonance that needs a sharper feature of that spectrum, such as a flat band's edge, isn't counted. In 200 tests on coarser grids of frequencies and wavevectors, 96% gave the same result within 3%. In the others the lowest resonance moved by up to 60%, or was found on only one grid.", "The pure crystal was relaxed in each method, at 0 K and with no thermal expansion. HSE06's was relaxed in r²SCAN with the hybrid's change in the forces and stress added, as found in a supercell of 64 atoms.", "Its harmonic force constants come from moving each atom by ±0.02 Å, in r²SCAN in a supercell of 216 atoms. HSE06's and PBEsol's are those, plus the method's own difference from r²SCAN in 64 atoms. Each supercell has one k-point, away from Γ, and a cutoff of 420 eV. The host's Ga has its d shell in the PAW core. The dipoles' long-range part has VASP's Born charges in PBEsol, and the electronic permittivity in r²SCAN from our DFT code. It's multiplied by 1.01 in HSE06 and 0.88 in PBEsol, as fitted to their distant force constants.", "Its third- and fourth-order constants were fitted to the forces in small, randomly shaken supercells, in r²SCAN and in PBEsol. HSE06 has no fit of its own. It takes r²SCAN's, with the third order multiplied by 1.03, the ratio of the two methods' cubic forces in one shaken supercell.", "The conductivity is the lattice's alone, with three-phonon, four-phonon and natural isotope scattering, and is a mean over directions unless one is named. Relaxation times were summed over a mesh of 29,791 wavevectors, except in the three lowest branches, which our own script summed over 6,000 distinct ones that crowd towards Γ. There the three- and four-phonon rates are interpolated, with the three-phonon ones near Γ calculated on meshes two and four times as fine. For longer waves than were calculated, both are taken to fall as the square of the frequency. What the full solution of the Boltzmann equation adds to the relaxation times' result was taken from a mesh of 9,261 wavevectors, and the tunnelling between branches was added."], "known_error": "This method missed our pass mark against measurements at 300 K. For 11 impurities that give few free carriers, r²SCAN's added thermal resistivity is typically off by a factor of 1.6, either way, where the mark was 1.5. The worst three are off by 2.5 to 3, and the conductivity itself typically by 22%. Of 21 pairs of their samples that differ clearly, 15 are in the right order. A twelfth impurity gave no result. No interstitial is in that check. It's much worse for dopants that give free carriers. For five in Si, 3C-SiC and GaN, the measured added resistivity is typically four times r²SCAN's, and can be far more, probably because the carriers' own scattering is left out. So these values aren't those of a crystal with that many free carriers. The change in the force constants is cut off beyond the nearest atoms, in every method alike. Against r²SCAN's own forces for a frozen sound wave, on ten dopants, that put the bonds' part of the scattering off by about 10% in the middle of the acoustic band, and by a typical factor of 1.5 (2.7 at worst) at the lowest frequencies tested, either way. Against published calculations of 12 defects, r²SCAN's added resistivity is within 40% for nine. For three shallow dopants it's about two to four times smaller than theirs, which we haven't explained."}, "results": {"HSE06": {"mean_conductivity_at_300_K_without_free_carriers_W_per_m_K": {"pure": 46.9, "1e17 per cm³": 46.8, "1e18 per cm³": 45.5, "1e19 per cm³": 39.2, "1e20 per cm³": 24.4, "1e21 per cm³": 11.1}, "defects_per_cm3_that_lower_it_by": {"a tenth": 4.6e+18, "half": 1.1e+20}, "with_1e20_defects_per_cm3": {"fall_at_300_K_percent": 48, "added_thermal_resistivity_at_300_K_m_K_per_kW": 20, "conductivity_at_300_K_with_part_of_the_scattering_W_per_m_K": {"the change of the bonds alone, as if the guest had no mass": 30.9}, "other_conductivities_W_per_m_K": {"at 200 K": {"pure": 76.5, "with_defects": 33.8}, "at 400 K": {"pure": 33.4, "with_defects": 19.3}, "at 600 K": {"pure": 20.8, "with_defects": 13.7}, "with boundaries that limit free paths to 20 nm, at 300 K": {"pure": 7.42, "with_defects": 5.57}, "with boundaries that limit free paths to 100 nm, at 300 K": {"pure": 17.3, "with_defects": 10.3}, "with boundaries that limit free paths to 1000 nm, at 300 K": {"pure": 33.3, "with_defects": 16.3}}, "below_which_half_of_the_heat_is_carried_by_relaxation_times_at_300_K": {"frequency_THz": {"pure": 1.8}, "free_path_nm": {"pure": 220}}, "mean_scattering_rates_of_phonons_at_300_K_per_ns": {"0.5 THz": {"in_the_pure_crystal": 1.9}, "1 THz": {"in_the_pure_crystal": 4.4}, "1.5 THz": {"in_the_pure_crystal": 7.9}, "2 THz": {"in_the_pure_crystal": 27}, "3 THz": {"in_the_pure_crystal": 50}}}, "the_guest's_neighbours": [{"to": "4 As", "distance_Å": 2.51, "stretching_constant_eV_per_Å2": 2.3}, {"to": "6 Ga", "distance_Å": 2.88, "stretching_constant_eV_per_Å2": 0.8}], "principal_stiffnesses_against_moving_that_atom_alone_eV_per_Å2": {"Cu": [2.3, 2.3, 2.3]}}, "PBEsol": {"mean_conductivity_at_300_K_without_free_carriers_W_per_m_K": {"pure": 36.9, "1e17 per cm³": 36.8, "1e18 per cm³": 35.7, "1e19 per cm³": 30.8, "1e20 per cm³": 19.3, "1e21 per cm³": 8.73}, "defects_per_cm3_that_lower_it_by": {"a tenth": 4.3e+18, "half": 1.2e+20}, "with_1e20_defects_per_cm3": {"fall_at_300_K_percent": 48, "added_thermal_resistivity_at_300_K_m_K_per_kW": 25, "conductivity_at_300_K_with_part_of_the_scattering_W_per_m_K": {"the change of the bonds alone, as if the guest had no mass": 21.6}, "other_conductivities_W_per_m_K": {"at 200 K": {"pure": 61.0, "with_defects": 26.9}, "at 400 K": {"pure": 26.2, "with_defects": 15.3}, "at 600 K": {"pure": 16.1, "with_defects": 10.7}, "with boundaries that limit free paths to 20 nm, at 300 K": {"pure": 6.14, "with_defects": 4.77}, "with boundaries that limit free paths to 100 nm, at 300 K": {"pure": 13.6, "with_defects": 8.58}, "with boundaries that limit free paths to 1000 nm, at 300 K": {"pure": 25.8, "with_defects": 13.0}}, "below_which_half_of_the_heat_is_carried_by_relaxation_times_at_300_K": {"frequency_THz": {"pure": 1.6}, "free_path_nm": {"pure": 250}}, "mean_scattering_rates_of_phonons_at_300_K_per_ns": {"0.5 THz": {"in_the_pure_crystal": 1.9}, "1 THz": {"in_the_pure_crystal": 5.0}, "1.5 THz": {"in_the_pure_crystal": 11}, "2 THz": {"in_the_pure_crystal": 44}, "4 THz": {"in_the_pure_crystal": 130}}}, "the_guest's_neighbours": [{"to": "4 As", "distance_Å": 2.51, "stretching_constant_eV_per_Å2": 2.1}, {"to": "6 Ga", "distance_Å": 2.88, "stretching_constant_eV_per_Å2": 0.7}], "principal_stiffnesses_against_moving_that_atom_alone_eV_per_Å2": {"Cu": [2.0, 2.0, 2.0]}}}, "structure": {"host": {"cell_in_Å": {"HSE06": {"a": 5.667}, "PBEsol": {"a": 5.683}}, "sites_in_r²SCAN": [["Ga", "4a", 0.0, 0.0, 0.0], ["As", "4c", 0.25, 0.25, 0.25]], "starting_structure": "a measured one from the Crystallography Open Database"}, "the_guest's_place_in_r²SCAN_as_fractions_of_the_cell": [0.597, 0.903, 0.903], "nearby_atoms_in_r²SCAN_in_Å_from_the_guest_with_x_along_a_and_y_in_the_plane_of_a_and_b": [["Cu", 0.0, 0.0, 0.0], ["As", 0.89, -0.89, 2.05], ["As", -2.05, -0.89, -0.89], ["As", 0.89, 2.05, -0.89], ["Ga", -0.58, -2.39, 0.58], ["Ga", 2.38, 0.58, 0.58], ["Ga", -0.58, 0.58, -2.38], ["As", -1.97, 1.96, 1.97], ["Ga", -3.43, 0.56, 0.56], ["Ga", -0.56, 3.43, 0.56], ["Ga", -0.56, 0.56, 3.43], ["As", 0.87, -3.72, -0.87], ["As", 3.72, -0.87, -0.87], ["As", 0.87, -0.87, -3.72], ["Ga", 2.28, -2.28, -2.28]]}, "notes": {"on all the methods": ["These values are for this defect alone, spread at random, with no clusters or precipitates. The higher concentrations may be far more than the crystal can dissolve.", "A charged defect comes with free carriers or with other defects that balance its charge, and their own scattering is left out, as is any heat that carriers conduct. For a shallow dopant, the free carriers can scatter more than the dopant does.", "The charge's pull on the ions is included only within the supercell. In 16 tests in r²SCAN, carrying it on to 11 Å by Coulomb's law typically raised the added resistivity by about 10% (from −4 to +21%), so it's probably a little low here, unless other charges screen that pull. The rates at the lowest frequencies typically rose by half, and at most nearly threefold, while some others fell. In 56 more tests it moved the lowest resonance by over 10% in about a tenth, and at most by a factor of two.", "Spin–orbit coupling is left out.", "In r²SCAN, the added resistivity at 1e20 per cm³ changes by 0.99% without the finest mesh of wavevectors, by relaxation times, and by 1.1% if the second neighbours' own force constants come from the strain alone.", "The pure crystal's own force constants and scattering rates were calculated once beforehand, in 113 core-hours, which the runs below leave out.", "VASP prints its BRMIX warning once in a charged cell's first, rough run, since that starts from neutral atoms' density. That one is harmless."], "on r²SCAN": ["The guest is held so loosely that it would move by 0.29 Å (root mean square) along its softest direction at 300 K, against 0.09 Å in the pure crystal. Harmonic force constants describe that poorly, so these values are rough."], "on HSE06": ["With the effect of 4 symmetric k-points added, as found in r²SCAN, its structure lies 0.087 eV below r²SCAN's, from which it started. Some of that gain would come from relaxing r²SCAN's without changing its form.", "Left free, it lost some of the symmetry of r²SCAN's structure in the small supercell, but gained under 1 meV by that. The single k-point lacks that symmetry too and is the likely cause, so it was relaxed again with the symmetry held, and that is the structure used."], "on PBEsol": ["The guest is held so loosely that it would move by 0.20 Å (root mean square) along its softest direction at 300 K, against 0.10 Å in the pure crystal. Harmonic force constants describe that poorly, so these values are rough.", "Relaxed with one k-point, it left r²SCAN's structure. So it was relaxed again with 4 symmetric ones, from both structures. The lower result is used, or that from r²SCAN's if they lie within 3 meV. That structure still differs from r²SCAN's."]}, "run_times": ["r²SCAN relaxation in VASP, 5 runs (65 to 217 atoms): 392 to 1,443 s each on 32 vCPUs (AMD EPYC, Intel Xeon).", "r²SCAN relaxation in VASP, 2 runs (65 atoms): 238 to 315 s each on 16 vCPUs (AMD EPYC).", "r²SCAN force constants in VASP (65 atoms): 1,612 s on 16 vCPUs (AMD EPYC).", "the change in the force constants, and the supercell's stability, 5 runs: 2 to 3 s each on 4 vCPUs (AMD EPYC, Intel Xeon).", "r²SCAN force constants in VASP, 3 runs (217 atoms): 1,357 to 1,613 s each on 32 vCPUs (Intel Xeon).", "the change in the force constants, matched between the supercells, 3 runs: 1 to 2 s each on 4 vCPUs (Intel Xeon).", "the T-matrix, and the Boltzmann equation in phono3py, 3 runs: 380 to 495 s each on 16 vCPUs (AMD EPYC).", "the scattering's phase shifts, for any resonances, 3 runs: 70 to 86 s each on 16 vCPUs (AMD EPYC, Intel Xeon).", "HSE06 relaxation in VASP, 3 runs (65 atoms): 236 to 1,519 s each on 16 vCPUs (AMD EPYC, Intel Xeon).", "HSE06 force constants in VASP (65 atoms): 1,590 s on 16 vCPUs (AMD EPYC).", "PBEsol relaxation in VASP, 5 runs (65 atoms): 31 to 450 s each on 16 vCPUs (AMD EPYC, Intel Xeon).", "PBEsol force constants in VASP, 2 runs (65 atoms): 245 to 399 s each on 16 vCPUs (AMD EPYC).", "PBEsol relaxation in VASP, 2 runs (65 atoms): 194 to 459 s each on 32 vCPUs (AMD EPYC, Intel Xeon)."]}